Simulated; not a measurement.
{"formula": "La2MgPd4As3", "space_group": "P-4m2", "property": "electric field gradients and quadrupole couplings", "method": {"name": "r²SCAN", "program": "dft", "known_error": "In our tests on 74 crystals, 83 quadrupole couplings of various elements lay typically 10% from the measured ones, and within 25% four times in five, though small ones can be far off."}, "notes": ["The gradients are for atoms at rest. Vzz is the tensor's principal value of largest size. A coupling is the size of eQVzz/h, for the isotope's tabulated quadrupole moment Q (Stone, IAEA, INDC(NDS)-0833, 2021). A site's number counts its element's sites in the structure's order."], "caution": "Some of these results are doubtful; see the notes after them.", "structure": {"cell": {"a": 4.269, "c": 10.867}, "sites": [["La", "2g", 0, 0.5, 0.269], ["Mg", "1a", 0, 0, 0], ["Pd", "1c", 0.5, 0.5, 0.5], ["Pd", "1d", 0, 0, 0.5], ["Pd", "2g", 0, 0.5, 0.8613], ["As", "1b", 0.5, 0.5, 0], ["As", "2g", 0, 0.5, 0.6344]], "relaxed_in": "r²SCAN", "starting_structure": "a calculated one from the Alexandria database"}, "values": {"sites": {"La": {"Vzz_1e21_V_per_m2": -5.98, "asymmetry": 0.99, "isotope": "139La", "quadrupole_coupling_size_MHz": 29.8, "highest_NQR_line_MHz": 5.71}, "Mg": {"Vzz_1e21_V_per_m2": -0.25, "asymmetry": 0.0, "isotope": "25Mg", "quadrupole_coupling_size_MHz": 1.2, "highest_NQR_line_MHz": 0.361}, "Pd1": {"Vzz_1e21_V_per_m2": null}, "Pd2": {"Vzz_1e21_V_per_m2": null}, "Pd3": {"Vzz_1e21_V_per_m2": null}, "As1": {"Vzz_1e21_V_per_m2": -3.59, "asymmetry": 0.0, "Vzz_axis": "along c", "isotope": "75As", "quadrupole_coupling_size_MHz": 27.0, "highest_NQR_line_MHz": 13.5}, "As2": {"Vzz_1e21_V_per_m2": -5.27, "asymmetry": 0.87, "Vzz_axis": "at right angles to c", "isotope": "75As", "quadrupole_coupling_size_MHz": 39.6, "highest_NQR_line_MHz": 22.2}}}, "ground_state": {"method": "r²SCAN", "program": "dft", "energy_above_hull_meV_per_atom": 76, "magnetic_order": "none"}, "notes_on_the_results": {"notes": ["In 10²¹ V/m², Vzz comes out as +2.5 (asymmetry 0.00) at Pd1, +0.95 (asymmetry 0.00) at Pd2 and +10.8 (asymmetry 0.14) at Pd3. That isn't given as a value, since it's what is left of large parts that cancel, on which our codes have disagreed.", "By Löwdin's projections, As1's p orbital along the axis of Vzz holds 1.33 electrons, and the two across it 1.36 each on average; As2's p orbital along the axis of Vzz holds 1.30 electrons, and the two across it 1.23 each on average. These counts move charge from anions to cations, so they compare only between sites with like neighbours, and to about 0.03 electron. In our tests an imbalance of under 0.2 electron followed the gradient poorly.", "At La and Mg, a coarser mesh of k-points may change the gradient by up to a quarter, or by 0.04 × 10²¹ V/m² where it is small.", "Where the asymmetry is near 1, Vzz's sign and axis say little."]}, "run_times": {"this_property": ["r²SCAN single point with electric field gradients, 2 runs (10 atoms): 16 s (968 k-points) and 38 s (1,960 k-points) on 16 vCPUs.", "r²SCAN single point (10 atoms, 432 k-points): 41 s on 4 vCPUs (AMD EPYC).", "Together these used 17 vCPU-minutes."]}}